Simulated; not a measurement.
{"formula": "Li2PbMnF6", "space_group": "R3", "property": "relaxed structure and formation energy", "method": {"name": "r²SCAN+U (U = 1.7 eV on Mn)", "program": "dft", "known_error": "On oxides and halides with a U in our tests, it missed measured formation enthalpies by 0.03 eV per atom and volumes by 1% on average. Its competing phases and elements may have used any of our builds. Put on one zero, their energies agreed within 0.13 meV per atom in nine of ten, but about one magnetic run in fifty ended in another state."}, "notes": ["A learned potential took the relaxation's first steps, and DFT finished it. No distortion of lower symmetry was looked for, except any that an order of spins or orbitals brings, so the crystal may be unstable against one.", "The values with spin–orbit coupling rest on a further run, with no atom moved and the spins started along c. All the others leave it out. In our tests on four compounds of Pb, formation energies lay 0.12 eV per atom below measured enthalpies on average without the coupling, and 0.03 below with it.", "The hull is built from a list of measured and predicted phases of these elements, in the same method. Most of those were relaxed by a learned potential and then loosely by DFT, which in a few left the potential's cell as it was.", "The energies of the metals with a U, and of O₂, F₂ and Cl₂, each have a shift that is fitted to measured formation enthalpies.", "In our tests on fluorides of Cr and Co, the method favoured the metal's higher valence by about 0.2 eV per metal atom, which bears on the energy above the hull.", "A label such as Li1 counts that element's sites, in the structure's order.", "The formation energy is relative to bcc Li, fcc Pb, Mn's fitted energy and F₂'s fitted energy.", "Our list of phases has no other structure of this formula, so none was compared.", "Its gap is called direct or indirect in the zone of the magnetic cell, which is twice as large as the crystal's primitive cell and folds its bands.", "In our tests on five chlorides and bromides, the gap in r²SCAN with a U was up to 1.5 eV too narrow. We have tested no fluoride, whose gap may be several eV too narrow.", "With spin–orbit coupling a gap in r²SCAN+U is usually too narrow, so it needn't be nearer the real one than the gap without.", "r²SCAN+U can choose the wrong magnetic order, or give one to a crystal that really has none."], "caution": "Some of these results are doubtful; see the notes after them.", "values": {"formation_energy_eV_per_atom": -2.887, "energy_above_hull_meV_per_atom": 43, "band_gap_eV": 4.29, "gap_is_direct": false, "least_direct_gap_eV": 4.34, "density_g_per_cm3": 5.48, "volume_Å3_per_atom": 11.82, "magnetic_order": "antiferromagnetic", "kind_of_order_is_decided_in_this_method": false, "net_moment_μB_per_formula_unit": 0.0, "formation_energy_with_spin_orbit_eV_per_atom": -2.849, "band_gap_with_spin_orbit_eV": 3.98, "dimensions_of_bonding": 3, "is_polar": true, "nearest_neighbours_Å": {"Li–F": 1.91, "Mn–F": 2.13, "Pb–F": 2.44}, "neighbours": {"Li1": "6 F (3 at 1.91 and 3 at 2.15 Å) [LiF₆ octahedron, uneven bonds, angles 81 to 97°]", "Li2": "6 F (3 at 1.99 and 3 at 2.09 Å) [LiF₆ octahedron, angles 78 to 99°]", "Pb": "6 F (3 at 2.44 and 3 at 2.51 Å)", "Mn": "6 F (3 at 2.13 and 3 at 2.17 Å)", "F1": "2 Li at 1.99 and 2.15 Å, 1 Mn at 2.13 Å and 1 Pb at 2.51 Å", "F2": "2 Li at 1.91 and 2.09 Å, 1 Mn at 2.17 Å and 1 Pb at 2.44 Å"}, "shortest_distances_of_other_pairs_Å": {"Li–Mn": 2.98, "Li–Pb": 3.21, "Pb–Mn": 3.74, "Li–Li": 3.87}, "lowest_mixture_of_other_formulas": [{"formula": "LiF", "space_group": "Fm-3m", "share_of_atoms": 0.4, "formation_energy_eV_per_atom": -3.182, "structure_is_from": "the Materials Project"}, {"formula": "MnF2", "space_group": "P4_2/mnm", "share_of_atoms": 0.3, "formation_energy_eV_per_atom": -2.953, "structure_is_from": "the Materials Project"}, {"formula": "PbF2", "space_group": "Fm-3m", "share_of_atoms": 0.3, "formation_energy_eV_per_atom": -2.571, "structure_is_from": "the Materials Project"}], "energy_above_that_mixture_meV_per_atom": 43}, "structure": {"cell": {"a": 5.402, "c": 14.037}, "sites": [["Li", "3a", 0, 0, 0], ["Li", "3a", 0, 0, 0.4969], ["Pb", "3a", 0, 0, 0.2286], ["Mn", "3a", 0, 0, 0.7089], ["F", "9b", 0.0082, 0.3726, 0.7624], ["F", "9b", 0.0143, 0.5665, 0.2655]], "relaxed_in": "r²SCAN+U (U = 1.7 eV on Mn)", "before_relaxation": {"source": "a calculated one from the Alexandria database", "space_group": "R3", "cell": {"a": 5.516, "c": 14.526}, "sites": [["Li", "3a", 0, 0, 0], ["Li", "3a", 0, 0, 0.497], ["Pb", "3a", 0, 0, 0.2237], ["Mn", "3a", 0, 0, 0.7076], ["F", "9b", 0.0074, 0.3639, 0.7651], ["F", "9b", 0.0163, 0.5807, 0.2693]]}}, "notes_on_the_results": {"notes": ["The lowest orders that were compared lie within 1 meV per magnetic atom of each other, so in this method the crystal would order only below about 10 K, if at all, unless other pairs of spins couple more strongly.", "Through its 6 F, Li1 shares a face with 1 Pb, edges with 3 Mn, and corners with 6 Li (Li–F–Li 138 to 157°) and 3 Pb. Through its 6 F, Li2 shares a face with 1 Mn, edges with 3 Pb, and corners with 6 Li (Li–F–Li 138 to 157°) and 3 Mn. Through its 6 F, Pb shares a face with 1 Li, edges with 3 Li, and corners with 3 Li and 6 Mn. Through its 6 F, Mn shares a face with 1 Li, edges with 3 Li, and corners with 3 Li and 6 Pb.", "The magnetic order is undecided, since the lowest states are too close to rank with confidence.", "The gap depends on the order: in r²SCAN+U and on the same k-points, another state, with a net moment of 5.0 μB per formula unit, has a gap that is 0.11 eV narrower.", "Occupations of the d shells' natural orbitals, out of 1 for each spin, with U = 1.7 eV on Mn: Mn, majority 1.00 × 5 and minority 0.06 × 2, 0.03 × 3."]}, "run_times": {"relaxation_and_ground_state": ["The learned potential PET-OMat, first guess at the structure, which DFT may not use (10 atoms): 12 s on 4 vCPUs (AMD EPYC).", "r²SCAN+U single point, 4 runs (spin-polarised): from 10 s (10 atoms, 4×4×4 k-mesh, light settings) to 31 s (10 atoms, 7×7×7 k-mesh) on 4 vCPUs (Intel Xeon), summing to 68 s.", "r²SCAN+U single point, 4 runs (spin-polarised): from 8 s (20 atoms, 32 k-points, light settings) to 34 s (20 atoms, 200 k-points) on 16 vCPUs (Intel Xeon), summing to 67 s.", "r²SCAN+U relaxation (10 atoms, 98 k-points, spin-polarised, 8 steps): 10 s on 16 vCPUs (Intel Xeon).", "r²SCAN+U single point with band energies, 3 runs (20 atoms, spin-polarised): from 16 s (24 k-points, bands at 12 k-points) to 74 s (200 k-points, bands at 154 k-points) on 16 vCPUs (Intel Xeon), summing to 2.1 min.", "r²SCAN+U+SOC single point with band energies, 2 runs (20 atoms, 24 k-points): 18 s (bands at 12 k-points) and 75 s (with a search for the band edges over many further k-points) on 16 vCPUs (Intel Xeon).", "Together these used 84 vCPU-minutes."]}}